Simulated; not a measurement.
{"formula": "MnS2", "space_group": "Pa-3", "property": "Raman spectrum", "method": {"name": "harmonic modes at Γ, from force constants by displacements in r²SCAN, and Raman tensors by perturbation theory in PBEsol, with Placzek's formula for a powder's areas at 532 nm and 300 K, off resonance", "program": "The DFT code, with our own scripts for the modes, their symmetries and their areas", "known_error": "In our tests on 11 magnets with a gap, ten of them with a U, half of 62 measured Raman lines were met within 1.2%, and nine in ten within 3.8%."}, "notes": ["Strongest means of largest area. Widths aren't calculated, and a narrow line may stand taller.", "At third order the DFT code takes a magnet only in a GGA without a U, whose gap is usually far too narrow, and the response may then be several times too large. So the lines' areas, the permittivity and any longitudinal frequency are unsettled, and nothing that rests on them counts as a value.", "Only a few kinds of bond are examined in naming a mode's motion, so it may also stretch others.", "The magnetic order has less symmetry than the atoms, and the modes are averaged over its domains, so any splitting that it causes is left out.", "Scattering by magnons is left out.", "The remaining notes are on the crystal's structure and ground state.", "A real form can lie above another if it is made at high pressure or temperature. DFT can also misrank two forms, as r²SCAN puts rutile above anatase, and hcp Co above bcc.", "r²SCAN can choose the wrong magnetic order, or give one to a crystal that really has none."], "caution": "Some of these results are doubtful; see the notes after them.", "values": {"lines_allowed_by_symmetry": 5, "strongest_line_cm-1": null, "strongest_line_percent_of_area": null, "strongest_line_efficiency_1e-9_per_cm_per_sr": null, "total_efficiency_1e-9_per_cm_per_sr": null, "lines": [{"frequency_cm-1": 228, "symmetry": "Tg", "area_percent_of_strongest": null, "kinetic_energy_and_motion": "S 100%; turns S₂ groups"}, {"frequency_cm-1": 244, "symmetry": "Eg", "area_percent_of_strongest": null, "kinetic_energy_and_motion": "S 100%; turns S₂ groups"}, {"frequency_cm-1": 255, "symmetry": "Tg", "area_percent_of_strongest": null, "kinetic_energy_and_motion": "S 100%; turns S₂ groups"}, {"frequency_cm-1": 477, "symmetry": "Tg", "area_percent_of_strongest": null, "kinetic_energy_and_motion": "S 100%; stretches S–S"}, {"frequency_cm-1": 478, "symmetry": "Ag", "area_percent_of_strongest": null, "kinetic_energy_and_motion": "S 100%; stretches S–S"}], "optical_modes_by_where_symmetry_allows_them": {"Raman": "Ag + Eg + 3Tg", "infrared": "5Tu", "neither Raman nor infrared": "2Au + 2Eu"}, "mean_electronic_permittivity_in_PBEsol": null}, "structure": {"cell": {"a": 6.056}, "sites": [["Mn", "4a", 0, 0, 0], ["S", "8c", 0.4004, 0.4004, 0.4004]], "relaxed_in": "r²SCAN", "starting_structure": "a measured one from the Crystallography Open Database"}, "ground_state": {"method": "r²SCAN", "program": "dft", "energy_above_hull_meV_per_atom": 64, "magnetic_order": "antiferromagnetic"}, "notes_on_the_results": {"notes": ["By the unsettled areas, the line of largest area, at 478 cm⁻¹ and of symmetry Ag, has an efficiency of 267913 × 10⁻⁹ per cm and steradian, and 77% of the area of all the lines. Together, they have 349153 × 10⁻⁹ per cm and steradian.", "In the vibration at 478 cm⁻¹, with the largest move of an atom taken as 0.1 Å, the first-order changes of length include +0.20 Å for S–S (2.09 Å long) and −0.03 Å for Mn–S (2.57 Å long).", "With a least direct gap of only 0.53 eV in PBEsol, the Raman strengths are rough, and in our test a gap of 1.2 eV gave ZnO the wrong strongest line. They grow fast as a gap narrows, so any error in the gap shows in them, and a laser of 2.33 eV that is near the real gap, or above it, gives other strengths, by resonance.", "A separate calculation of its harmonic spectrum, by frozen waves, found no imaginary mode at its own wavevectors.", "The remaining notes are on the crystal's structure and ground state.", "The crystal lies 64 meV per atom above another structure of this formula, one built by analogy with a form of VS₂, in space group P-3m1.", "In its magnetic order, a distortion shifts atoms by up to 0.02 Å, which is averaged out in the structure that is given.", "Without a U, the gap in r²SCAN of a compound with moments on an open d shell can be several times too narrow."]}, "run_times": {"this_property": ["r²SCAN finite-difference Γ-point phonons with their ground state (24 atoms, 48 k-points, spin-polarised): 19 min on 16 vCPUs (AMD EPYC).", "PBEsol single point (24 atoms, 24 k-points, spin-polarised): 8 s on 4 vCPUs (AMD EPYC).", "PBEsol single point (24 atoms, 100 k-points, spin-polarised): 11 s on 16 vCPUs (Intel Xeon).", "PBEsol DFPT Raman tensors and χ⁽²⁾ with their ground state (24 atoms, 32 k-points, 600-point k-mesh for the field's response in a reduced basis, spin-polarised): 87 min on 32 vCPUs (Intel Xeon).", "PBEsol single point with band energies, 4 runs (24 atoms, 100 k-points, spin-polarised): from 18 s (bands at 6 k-points) to 64 s (bands at 84 k-points) on 16 vCPUs (Intel Xeon), summing to 2.6 min.", "Together these used 52 vCPU-hours."]}}